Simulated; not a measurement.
{"series": "Ions by the loss of Cl from MCl4(NMe3), in the gas", "what_changes": "the central atom, M", "about": "These values are gathered from the members' own records, and the series may have further members that aren't given here. A pair of members is compared in the methods that have both. The methods disagree on it if two put it in opposite orders, each by more than any stated margin, and it's otherwise too close to tell if one is within that margin. Signs are counted likewise. A percentage is null where the mean size is within the margin. Agreement between methods doesn't show that they're right.", "quantities": [{"quantity": "the threshold at 0 K of dissociative attachment, with the electron on what is lost, in eV", "methods_and_checks": ["A threshold is the least energy that an electron has to bring for the parts at rest, with no barrier or resonance calculated, and a negative one means that the step gives out energy. Single points in PySCF, in a triple-zeta basis with diffuse functions (quadruple zeta for CCSD(T)), on ωB97X-D3(BJ) structures, with a shared spin–orbit shift and, unless the value is vertical, zero-point energy. A member may never have been made. Each ion has the lowest form that any start reached. Other isomers weren't searched for, and may lie lower. Thresholds of attachment aren't checked against measurements."], "members": [{"member": "e⁻ + TiCl4(NMe3) → TiCl3(NMe3) + Cl⁻", "ωB97M-V": -0.81, "PBE0-D3(BJ)": -0.55, "r²SCAN-D4": -0.16, "B2GP-PLYP-D3(BJ)": -0.32}, {"member": "e⁻ + ZrCl4(NMe3) → ZrCl3(NMe3) + Cl⁻", "ωB97M-V": 1.07, "PBE0-D3(BJ)": 1.11, "r²SCAN-D4": 1.16, "B2GP-PLYP-D3(BJ)": 1.26}, {"member": "e⁻ + HfCl4(NMe3) → HfCl3(NMe3) + Cl⁻", "ωB97M-V": 1.54, "PBE0-D3(BJ)": 1.53, "r²SCAN-D4": 1.53, "B2GP-PLYP-D3(BJ)": 1.68}, {"member": "e⁻ + GeCl4(NMe3) → GeCl3(NMe3) + Cl⁻", "ωB97M-V": -0.33, "PBE0-D3(BJ)": -0.36, "r²SCAN-D4": -0.46, "B2GP-PLYP-D3(BJ)": -0.27}, {"member": "e⁻ + SnCl4(NMe3) → SnCl3(NMe3) + Cl⁻", "ωB97M-V": -0.22, "PBE0-D3(BJ)": -0.26, "r²SCAN-D4": -0.31, "B2GP-PLYP-D3(BJ)": -0.23}], "agreement": {"margin": 0.05, "all methods": {"on_each_member's_sign": {"agree": 5, "disagree": 0}, "on_each_pair's_order": {"agree": 7, "disagree": 2, "too_close_to_tell": 1}}, "PBE0-D3(BJ) against ωB97M-V": {"on_each_member's_sign": {"agree": 5, "disagree": 0}, "on_each_pair's_order": {"agree": 10, "disagree": 0}, "mean_difference": 0.044, "mean_absolute_difference_as_percent_of_the_mean_size": 9.6, "mean_absolute_difference_in_changes_between_members_as_percent_of_their_mean_size": 11.0}, "r²SCAN-D4 against ωB97M-V": {"on_each_member's_sign": {"agree": 5, "disagree": 0}, "on_each_pair's_order": {"agree": 8, "disagree": 2}, "mean_difference": 0.102, "mean_absolute_difference_as_percent_of_the_mean_size": 24.4, "mean_absolute_difference_in_changes_between_members_as_percent_of_their_mean_size": 28.5}, "B2GP-PLYP-D3(BJ) against ωB97M-V": {"on_each_member's_sign": {"agree": 5, "disagree": 0}, "on_each_pair's_order": {"agree": 8, "disagree": 0, "too_close_to_tell": 2}, "mean_difference": 0.174, "mean_absolute_difference_as_percent_of_the_mean_size": 22.4, "mean_absolute_difference_in_changes_between_members_as_percent_of_their_mean_size": 18.5}}}, {"quantity": "the threshold at 0 K of dissociative ionisation, in eV", "methods_and_checks": ["A threshold is the least energy that an electron has to bring for the parts at rest, with no barrier or resonance calculated, and a negative one means that the step gives out energy. Single points in PySCF, in a triple-zeta basis with diffuse functions (quadruple zeta for CCSD(T)), on ωB97X-D3(BJ) structures, with a shared spin–orbit shift and, unless the value is vertical, zero-point energy. A member may never have been made. Each ion has the lowest form that any start reached. Other isomers weren't searched for, and may lie lower. The check that follows covers only the members that are marked as within it. On 16 measured thresholds of dissociative ionisation (of halomethanes, three hydrides and three carbonyls), ωB97M-V is off by a mean of 0.25 eV (2.1%), which passes the limit of 3% that was set beforehand, as do its trends."], "members": [{"member": "e⁻ + TiCl4(NMe3) → TiCl3(NMe3)⁺ + Cl + 2 e⁻", "ωB97M-V": 10.02, "PBE0-D3(BJ)": 9.97, "r²SCAN-D4": 10.02, "B2GP-PLYP-D3(BJ)": 9.96}, {"member": "e⁻ + ZrCl4(NMe3) → ZrCl3(NMe3)⁺ + Cl + 2 e⁻", "ωB97M-V": 10.49, "PBE0-D3(BJ)": 10.37, "r²SCAN-D4": 10.42, "B2GP-PLYP-D3(BJ)": 10.43}, {"member": "e⁻ + HfCl4(NMe3) → HfCl3(NMe3)⁺ + Cl + 2 e⁻", "ωB97M-V": 10.49, "PBE0-D3(BJ)": 10.38, "r²SCAN-D4": 10.43, "B2GP-PLYP-D3(BJ)": 10.44}, {"member": "e⁻ + GeCl4(NMe3) → GeCl3(NMe3)⁺ + Cl + 2 e⁻", "ωB97M-V": 9.13, "PBE0-D3(BJ)": 9.12, "r²SCAN-D4": 9.18, "B2GP-PLYP-D3(BJ)": 9.02}, {"member": "e⁻ + SnCl4(NMe3) → SnCl3(NMe3)⁺ + Cl + 2 e⁻", "ωB97M-V": 9.87, "PBE0-D3(BJ)": 9.83, "r²SCAN-D4": 9.92, "B2GP-PLYP-D3(BJ)": 9.78}], "agreement": {"margin": 0.05, "all methods": {"on_each_member's_sign": {"agree": 5, "disagree": 0}, "on_each_pair's_order": {"agree": 9, "disagree": 0, "too_close_to_tell": 1}}, "PBE0-D3(BJ) against ωB97M-V": {"on_each_member's_sign": {"agree": 5, "disagree": 0}, "on_each_pair's_order": {"agree": 9, "disagree": 0, "too_close_to_tell": 1}, "mean_difference": -0.066, "mean_absolute_difference_as_percent_of_the_mean_size": 0.7, "mean_absolute_difference_in_changes_between_members_as_percent_of_their_mean_size": 8.7}, "r²SCAN-D4 against ωB97M-V": {"on_each_member's_sign": {"agree": 5, "disagree": 0}, "on_each_pair's_order": {"agree": 9, "disagree": 0, "too_close_to_tell": 1}, "mean_difference": -0.006, "mean_absolute_difference_as_percent_of_the_mean_size": 0.5, "mean_absolute_difference_in_changes_between_members_as_percent_of_their_mean_size": 10.5}, "B2GP-PLYP-D3(BJ) against ωB97M-V": {"on_each_member's_sign": {"agree": 5, "disagree": 0}, "on_each_pair's_order": {"agree": 9, "disagree": 0, "too_close_to_tell": 1}, "mean_difference": -0.074, "mean_absolute_difference_as_percent_of_the_mean_size": 0.7, "mean_absolute_difference_in_changes_between_members_as_percent_of_their_mean_size": 4.5}}}, {"quantity": "the threshold at 0 K of dissociative attachment, with the electron on what remains, in eV", "methods_and_checks": ["A threshold is the least energy that an electron has to bring for the parts at rest, with no barrier or resonance calculated, and a negative one means that the step gives out energy. Single points in PySCF, in a triple-zeta basis with diffuse functions (quadruple zeta for CCSD(T)), on ωB97X-D3(BJ) structures, with a shared spin–orbit shift and, unless the value is vertical, zero-point energy. A member may never have been made. Each ion has the lowest form that any start reached. Other isomers weren't searched for, and may lie lower. Thresholds of attachment aren't checked against measurements."], "members": [{"member": "e⁻ + TiCl4(NMe3) → TiCl3(NMe3)⁻ + Cl", "note": "ωB97M-V lies 0.37 eV outside the other functionals' range for this value, so the main value is unsure. In smaller compounds of transition metals where it did so, CCSD(T) usually lay towards the others.", "ωB97M-V": 1.24, "PBE0-D3(BJ)": 1.61, "r²SCAN-D4": 2.2, "B2GP-PLYP-D3(BJ)": 1.84}, {"member": "e⁻ + ZrCl4(NMe3) → ZrCl3(NMe3)⁻ + Cl", "note": "The singlet of ZrCl3(NMe3)⁻ lies too close to its triplet to be sure of its spin.", "ωB97M-V": 4.02, "PBE0-D3(BJ)": 4.01, "r²SCAN-D4": 4.13, "B2GP-PLYP-D3(BJ)": 4.27}, {"member": "e⁻ + HfCl4(NMe3) → HfCl3(NMe3)⁻ + Cl", "ωB97M-V": 4.53, "PBE0-D3(BJ)": 4.59, "r²SCAN-D4": 4.62, "B2GP-PLYP-D3(BJ)": 4.58}, {"member": "e⁻ + GeCl4(NMe3) → GeCl3(NMe3)⁻ (as loosely held pieces) + Cl", "note": "GeCl3(NMe3)⁻ has 1 stretched or broken Ge–N bond (2.96 Å). Without the long bond, its pieces are GeCl3 (Hirshfeld charge -0.92) and C3H9N (Hirshfeld charge -0.08). So this value isn't comparable with an intact ion's.", "ωB97M-V": -0.08, "PBE0-D3(BJ)": 0.01, "r²SCAN-D4": 0.01, "B2GP-PLYP-D3(BJ)": 0.03}, {"member": "e⁻ + SnCl4(NMe3) → SnCl3(NMe3)⁻ (as loosely held pieces) + Cl", "note": "SnCl3(NMe3)⁻ has 1 stretched or broken Sn–N bond (5.48 Å). Without the long bond, its pieces are SnCl3 (Hirshfeld charge -0.88) and C3H9N (Hirshfeld charge -0.12). So this value isn't comparable with an intact ion's.", "ωB97M-V": 0.04, "PBE0-D3(BJ)": 0.04, "r²SCAN-D4": 0.07, "B2GP-PLYP-D3(BJ)": 0.02}], "agreement": {"margin": 0.05, "all methods": {"on_each_member's_sign": {"agree": 3, "disagree": 0, "too_close_to_tell": 2}, "on_each_pair's_order": {"agree": 9, "disagree": 0, "too_close_to_tell": 1}}, "PBE0-D3(BJ) against ωB97M-V": {"on_each_member's_sign": {"agree": 3, "disagree": 0, "too_close_to_tell": 2}, "on_each_pair's_order": {"agree": 9, "disagree": 0, "too_close_to_tell": 1}, "mean_difference": 0.102, "mean_absolute_difference_as_percent_of_the_mean_size": 5.3, "mean_absolute_difference_in_changes_between_members_as_percent_of_their_mean_size": 6.4}, "r²SCAN-D4 against ωB97M-V": {"on_each_member's_sign": {"agree": 3, "disagree": 0, "too_close_to_tell": 2}, "on_each_pair's_order": {"agree": 10, "disagree": 0}, "mean_difference": 0.256, "mean_absolute_difference_as_percent_of_the_mean_size": 12.9, "mean_absolute_difference_in_changes_between_members_as_percent_of_their_mean_size": 14.2}, "B2GP-PLYP-D3(BJ) against ωB97M-V": {"on_each_member's_sign": {"agree": 3, "disagree": 0, "too_close_to_tell": 2}, "on_each_pair's_order": {"agree": 9, "disagree": 0, "too_close_to_tell": 1}, "mean_difference": 0.198, "mean_absolute_difference_as_percent_of_the_mean_size": 10.4, "mean_absolute_difference_in_changes_between_members_as_percent_of_their_mean_size": 10.9}}}]}